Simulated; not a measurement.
{"formula": "Sr3CaO4", "space_group": "Cmmm", "property": "point defect", "of": {"defect": "interstitial Ca"}, "method": {"name": "HSE06 supercell at one k-point, with the atoms held where r²SCAN left them after a search in PBEsol, and corrected for its size", "program": "VASP 6.6.1, with our DFT code for the band gap and the permittivities, and pydefect 0.10.1 for the correction"}, "notes": ["Charges from +2 to 0 were calculated, in a supercell of 48 atoms whose images lie 9.5 Å apart. There, at one mean-value k-point, away from Γ, VASP relaxed seven defect structures with PBEsol, and then, with r²SCAN, the best at each charge that the defect held. A relaxation stops, often at its first step in the second functional, once it is predicted to gain under 4 meV more in the first or 8 meV in the second, and that gain is counted. One that runs out of steps may have up to 50 meV left. The size correction (after Kumagai and Oba) uses a static permittivity of 17.9 to 18.6 by axis.", "Only its likeliest places were calculated, so a lower one may have been missed. Only the nearest neighbours are listed, so longer bonds may be left out.", "The remaining notes are on the crystal's structure and ground state.", "The gap in r²SCAN is typically 20 to 30% too narrow, by our tests."], "caution": "Some of these results are doubtful; see the notes after them.", "structure": {"cell": {"a": 7.181, "b": 10.146, "c": 3.587}, "sites": [["Sr", "2a", 0, 0, 0], ["Sr", "4f", 0.25, 0.25, 0.5], ["Ca", "2b", 0.5, 0, 0], ["O", "4h", 0.2589, 0, 0.5], ["O", "4i", 0, 0.2551, 0]], "relaxed_in": "r²SCAN", "starting_structure": "a calculated one from the Alexandria database"}, "values": {"host_band_gap_eV": 4.81, "stable_charges": [2, 1, 0], "further_charges_may_be_stable": true, "transition_levels": [{"charges": "+2/+1", "above_valence_band_eV": 4.72, "below_conduction_band_eV": 0.09, "kind": "shallow donor"}, {"charges": "+1/0", "above_valence_band_eV": 4.79, "below_conduction_band_eV": 0.02, "kind": "shallow donor"}]}, "ground_state": {"method": "r²SCAN", "program": "our DFT code", "energy_above_hull_meV_per_atom": 27, "magnetic_order": "none"}, "notes_on_the_results": {"notes": ["VASP then ran HSE06 on two of the defect's structures and on the perfect cell, with the atoms held. Those are the states that were stable in r²SCAN or might become so, and the hybrid hasn't tested any other charge. The valence-band top is the perfect cell's highest level, moved by r²SCAN's step from its k-point to the true top, and the gap of 4.8 eV is HSE06's by our DFT code.", "As the Fermi level rises through the gap, the defect's charge goes from +2 to +1, then 0. (+2/+1) is shallow: no deeper state of its electron was found, and a hydrogen-like model with a calculated band mass of 0.54 free-electron masses binds it by roughly 0.088 eV. (+1/0) is shallow: no deeper state of its electron was found, and a hydrogen-like model with a calculated band mass of 0.54 free-electron masses binds it by roughly 0.022 eV. No negative state was found to be stable in the gap.", "Counting from the valence-band top, the study from r²SCAN's energies, in the same gap, has (+2/+1) shallow, about 0.088 eV from the conduction-band bottom by a hydrogen-like model; (+1/0) shallow, about 0.022 eV from the conduction-band bottom by a hydrogen-like model.", "At a charge of +2, it has 4 O at 2.14 to 2.17 Å.", "In HSE06 some of the charge is in a band at a charge of +1, so that state is left out.", "No run was made at a negative charge, since the search stops where PBEsol shows no level of the defect's own for more electrons, so such a state isn't ruled out.", "These further numbers aren't settled. A state at a charge of +1 isn't counted, since some of the charge is in a band. If it is counted, then by HSE06's own states, at +2 and +1, (+2/+1) lies 0.17 eV below the conduction-band bottom. The energy of so spread an electron depends on the cell. At its one k-point, the perfect crystal's lowest empty level lies 0.43 eV above the conduction-band bottom, and the electron gains up to 0.17 eV by exchange with itself.", "A shallow level's depth isn't the hybrid's own, since the model takes its mass and permittivity from the study in r²SCAN. HSE06 often makes so wide a gap too narrow, by a few tenths of an eV or, in the widest, by over 2 eV, so levels may lie further from one edge or both than is given, and one just inside the true gap may be missed."], "on_the_method": {"known_error": "This sort of defect wasn't checked systematically, but donors' levels deeper than 0.1 eV were 0.3 eV from measured ones on average, and anion vacancies' 0.5 eV."}}, "run_times": {"this_property": ["Our DFT code, r²SCAN single point (8 atoms, 80 k-points): 5 s on 4 vCPUs (AMD EPYC).", "Our DFT code, HSE06 single point with band energies, 2 runs (8 atoms, 54 k-points, bands at 1 k-point): 17 to 18 s each on 16 vCPUs (AMD EPYC).", "Our DFT code, r²SCAN single point with band energies (8 atoms, 128 k-points, bands at 4 k-points): 6 s on 4 vCPUs (AMD EPYC).", "Our DFT code, r²SCAN DFPT Γ-point phonons, permittivity and Born charges with their ground state (8 atoms, 80 k-points, further k-points of its own for the field's response): 9 s on 16 vCPUs (AMD EPYC).", "pydefect, finite-size charge corrections, 9 runs: 2 s each on 4 vCPUs, summing to 18 s.", "Its runs, timed or not, include those on the perfect crystal, and the semilocal search for the defect's structures."]}}